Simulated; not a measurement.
{"formula": "Zr2NbPt9", "space_group": "P4/mmm", "property": "orbital make-up of the electronic states", "method": {"name": "r²SCAN, with Löwdin's projections of the states", "program": "our DFT code", "known_error": "In our tests on 61 crystals, our DFT code and VASP agreed within 0.05 eV on a centre and 1 point on a share nine times in ten, but another choice of orbitals often changes a share by 10 to 60% of itself, and typically moves a centre by 0.1 eV, or by 0.3 for an early metal's d and 0.7 for a metal's p."}, "notes": ["Our DFT code projects the states on free atoms' orbitals, made orthogonal by Löwdin's method, and our own script averages over energy, so counts and shares are approximate.", "A shell's centre is the mean energy of the middle 80% of its filled states, over all its element's atoms, and its marks are the means around their 10% and 90% points. Its count includes its share of the bonds, so a formally empty shell has one too.", "Energies are from the Fermi level, and states are counted down to −12 eV, or −17 for Zr 4d and Nb 4d. A shell may have gaps between its marks, so its centre is a mean and needn't be a level. Weight in a distant band can pull a mark far out, and the centre too.", "Densities of states are of both spins, and are converged to about 5%, except beside narrow peaks and in dips. Those at the Fermi level are averaged over about 0.1 eV, so beside a steep edge they take in its tail.", "The rest of the states lies in shells that aren't named, such as most elements' outer s, or in no orbital, as between the atoms. Most metals' empty p shells aren't projected on, so their neighbours' counts and shares take in part of that weight.", "These states are calculated without spin–orbit coupling, which would split Pt 5d."], "caution": "The crystal's structure or ground state is in some doubt; see the notes after the results.", "structure": {"cell": {"a": 4.001, "c": 12.049}, "sites": [["Zr", "2g", 0, 0, 0.3328], ["Nb", "1a", 0, 0, 0], ["Pt", "1c", 0.5, 0.5, 0], ["Pt", "2e", 0, 0.5, 0.5], ["Pt", "2h", 0.5, 0.5, 0.3315], ["Pt", "4i", 0, 0.5, 0.1632]], "relaxed_in": "r²SCAN", "starting_structure": "a calculated one from the Alexandria database"}, "values": {"filled_shells": {"Zr 4d": {"electrons_per_atom": 2.9, "centre_eV": -4.6, "lower_mark_eV": -7.1, "upper_mark_eV": -1.8}, "Nb 4d": {"electrons_per_atom": 4.1, "centre_eV": -4.16, "lower_mark_eV": -7.2, "upper_mark_eV": -0.6}, "Pt 5d": {"electrons_per_atom": 8.9, "centre_eV": -4.48, "lower_mark_eV": -6.7, "upper_mark_eV": -2.1}}, "states_at_the_fermi_level_per_eV_per_atom": 0.47, "mean_states_per_eV_per_atom_in_ranges_from_the_fermi_level": {"−1.5 to 0 eV": 0.34, "−0.3 to 0 eV": 0.27, "0 to 0.3 eV": 0.93, "0 to 1.5 eV": 1.18}, "shares_at_the_fermi_level_percent": {"Nb 4d": 40, "Pt 5d": 29, "Zr 4d": 16, "the rest": 15}, "states_at_the_fermi_level_per_eV_per_atom_of_its_element": {"Zr 4d": 0.44, "Nb 4d": 2.24, "Pt 5d": 0.18}}, "ground_state": {"method": "r²SCAN", "program": "our DFT code", "energy_above_hull_meV_per_atom": 73, "magnetic_order": "ferromagnetic", "kind_of_order_is_decided_in_this_method": false}, "notes_on_the_results": {"notes": ["Within 1.5 eV of the Fermi level the density of states, per eV and atom and averaged over about 0.1 eV, is highest (1.53) at +0.75 eV. It stays above half of that from +0.08 to +1.33 eV. Within 1.5 eV of the Fermi level it is lowest (0.062) at −0.50 eV.", "The remaining notes are on the crystal's structure and ground state.", "The magnetic order is undecided, since the lowest states are too close to rank with confidence. DFT often gives a metal weak moments that the real one lacks, so this one's may not be real."]}, "run_times": {"this_property": ["Our DFT code, r²SCAN single point with density of states, 3 runs (12 atoms, 1,536-point k-mesh for the density of states, spin-polarised): from 1.8 min (243 k-points) to 2.5 min (845 k-points) on 16 vCPUs (Intel Xeon), summing to 6.5 min."]}}